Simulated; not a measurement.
{"formula": "Cs3MoBr7", "space_group": "Cm", "property": "relaxed structure and formation energy", "method": {"name": "r²SCAN+U+rVV10 (U = 2.7 eV on Mo)", "program": "dft", "known_error": "On oxides and halides with a U in our tests, it missed measured formation enthalpies by 0.03 eV per atom and volumes by 2% on average. Its competing phases and elements may have used any of our builds. Put on one zero, their energies agreed within 0.13 meV per atom in nine of ten, but about one magnetic run in fifty ended in another state."}, "notes": ["A learned potential took the relaxation's first steps, and DFT finished it. No distortion of lower symmetry was looked for, except any that an order of spins or orbitals brings, so the crystal may be unstable against one.", "The hull is built from a list of measured and predicted phases of these elements, in the same method. Most of those were relaxed by a learned potential and then loosely by DFT, which in a few left the potential's cell as it was.", "The energies of the metals with a U, and of O₂, F₂ and Cl₂, each have a shift that is fitted to measured formation enthalpies.", "A label such as Cs1 counts that element's sites, in the structure's order.", "The formation energy is relative to bcc Cs, Mo's fitted energy and solid Br₂.", "Our list of phases has no other structure of this formula, so none was compared.", "r²SCAN+U+rVV10 can choose the wrong magnetic order, or give one to a crystal that really has none."], "caution": "Some of these results are doubtful; see the notes after them.", "structure": {"cell": {"a": 9.44, "b": 10.432, "c": 9.186, "beta": 109.4}, "sites": [["Cs", "2a", 0, 0, 0], ["Cs", "4b", 0.091, 0.2594, 0.5206], ["Mo", "2a", 0.5007, 0, 0.0415], ["Br", "2a", 0.3813, 0, 0.2644], ["Br", "2a", 0.603, 0, 0.8134], ["Br", "2a", 0.885, 0, 0.5912], ["Br", "4b", 0.189, 0.3298, 0.1833], ["Br", "4b", 0.3152, 0.1721, 0.9006]], "relaxed_in": "r²SCAN+U+rVV10 (U = 2.7 eV on Mo)", "before_relaxation": {"source": "a calculated one from the Alexandria database", "space_group": "Cm", "cell": {"a": 10.044, "b": 10.526, "c": 9.34, "beta": 107.13}, "sites": [["Cs", "2a", 0, 0, 0], ["Cs", "4b", 0.0888, 0.2691, 0.5458], ["Mo", "2a", 0.4885, 0, 0.0567], ["Br", "2a", 0.3697, 0, 0.2722], ["Br", "2a", 0.6047, 0, 0.8444], ["Br", "2a", 0.8861, 0, 0.5982], ["Br", "4b", 0.1563, 0.3276, 0.1905], ["Br", "4b", 0.3173, 0.1699, 0.9157]]}}, "values": {"formation_energy_eV_per_atom": -1.413, "energy_above_hull_meV_per_atom": 95, "band_gap_eV": 0.62, "gap_is_direct": false, "least_direct_gap_eV": 0.82, "density_g_per_cm3": 4.1, "volume_Å3_per_atom": 38.78, "magnetic_order": "ferromagnetic", "kind_of_order_is_decided_in_this_method": false, "net_moment_μB_per_formula_unit": 2.0, "dimensions_of_bonding": 3, "is_polar": true, "nearest_neighbours_Å": {"Mo–Br": 2.54, "Cs–Br": 3.52}, "neighbours": {"Cs1": "11 Br at 3.55 to 4.23 Å", "Cs2": "7 Br (6 at 3.52 to 3.65 and 1 at 4.13 Å)", "Mo": "6 Br (4 at 2.54, 1 at 2.58 and 1 at 2.65 Å) [MoBr₆ octahedron]", "Br1, Br2 and Br5": "1 Mo at 2.54 to 2.65 Å and 3 Cs at 3.55 to 3.84 Å", "Br3": "5 Cs (2 at 3.52, 1 at 3.55 and 2 at 3.64 Å)", "Br4": "1 Mo at 2.54 Å and 4 Cs at 3.59 to 4.23 Å"}, "lowest_mixture_of_other_formulas": [{"formula": "Cs3Mo2Br9", "space_group": "P6_3/mmc", "share_of_atoms": 0.636, "formation_energy_eV_per_atom": -1.465, "structure_is_from": "the Materials Project"}, {"formula": "CsBr", "space_group": "Pm-3m", "share_of_atoms": 0.182, "formation_energy_eV_per_atom": -2.06, "structure_is_from": "the Materials Project"}, {"formula": "CsBr3", "space_group": "Pnma", "share_of_atoms": 0.182, "formation_energy_eV_per_atom": -1.102, "structure_is_from": "the Materials Project"}], "energy_above_that_mixture_meV_per_atom": 95}, "notes_on_the_results": {"notes": ["The magnetic order is undecided, since the lowest states are too close to rank with confidence.", "Occupations of the d shells' natural orbitals, out of 1 for each spin, with U = 2.7 eV on Mo: Mo, majority 0.99 × 2, 0.49, 0.44, 0.40 and minority 0.40, 0.37, 0.18, 0.13 × 2.", "The electrons with a U may settle in several states, and this is the lowest that a search found in this cell.", "The band gap is indirect, from the zone-boundary point k = (0, 1, 0) to Γ. Both edges of the gap belong to the majority spin. The least direct gap within one spin lies at the zone-boundary point k = (0, 1, 0). Here k is in the reciprocal axes of the conventional cell.", "The gap in r²SCAN+U+rVV10 may be too narrow, but a U on Mo or W can also open a gap in a crystal that is really a metal."]}, "run_times": {"relaxation_and_ground_state": ["The learned potential PET-MAD, first guess at the structure, which DFT may not use (11 atoms): 14 s on 4 vCPUs (AMD EPYC).", "r²SCAN+U+rVV10 single point, 5 runs (11 atoms): from 28 s (12 k-points, spin-polarised, light settings) to 47 s (24 k-points, spin-polarised) on 4 vCPUs (Intel Xeon), summing to 2.8 min.", "r²SCAN+U+rVV10 single point, 19 runs (spin-polarised): from 10 s (11 atoms, 45 k-points, light settings) to 1.7 min (44 atoms, 16 k-points, light settings) on 16 vCPUs (Intel Xeon), summing to 10 min.", "r²SCAN+U+rVV10 search for the lowest filling of the orbitals, 2 runs (11 atoms, 9 k-points, spin-polarised, light settings): 66 s to 5.6 min each on 4 vCPUs (Intel Xeon).", "r²SCAN+U+rVV10 relaxation, 4 runs (spin-polarised): from 27 s (11 atoms, 96 k-points, 2 steps) to 86 s (11 atoms, 45 k-points, 8 steps) on 16 vCPUs (Intel Xeon), summing to 3.4 min.", "r²SCAN+U+rVV10 single point with band energies, 2 runs (11 atoms, 96 k-points, spin-polarised): 32 s (bands at 10 k-points) and 88 s (bands at 107 k-points) on 16 vCPUs (Intel Xeon).", "Together these used 4.8 vCPU-hours."]}}